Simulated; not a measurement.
{"series": "Ions by the loss of MeCp from Hf(MeCp)X, in the gas", "what_changes": "the ligand X", "about": "These values are gathered from the members' own records, and the series may have further members that aren't given here. A pair of members is compared in the methods that have both. The methods disagree on it if two put it in opposite orders, each by more than any stated margin, and it's otherwise too close to tell if one is within that margin. Signs are counted likewise. A percentage is null where the mean size is within the margin. Agreement between methods doesn't show that they're right.", "quantities": [{"quantity": "the threshold at 0 K of dissociative attachment, with the electron on what is lost, in eV", "methods_and_checks": ["A threshold is the least energy that an electron has to bring for the parts at rest, with no barrier or resonance calculated, and a negative one means that the step gives out energy. Single points in PySCF, in a triple-zeta basis with diffuse functions (quadruple zeta for CCSD(T)), on ωB97X-D3(BJ) structures, with a shared spin–orbit shift and, unless the value is vertical, zero-point energy. A member may never have been made. Each ion has the lowest form that any start reached. Other isomers weren't searched for, and may lie lower. Thresholds of attachment aren't checked against measurements."], "members": [{"member": "e⁻ + Hf(MeCp)2 → Hf(MeCp) + MeCp⁻ (X = MeCp, methylcyclopentadienyl)", "note": "The singlet of Hf(MeCp)2 lies too close to its triplet to be sure of its spin. In the reference determinant of B2GP-PLYP-D3(BJ), Hf(MeCp) is a mixture of spins (⟨S²⟩ is 1.13, against 0.75 for a pure doublet), which makes B2GP-PLYP-D3(BJ) less sure.", "ωB97M-V": 2.85, "PBE0-D3(BJ)": 3.01, "r²SCAN-D4": 3.03, "B2GP-PLYP-D3(BJ)": 3.08}, {"member": "e⁻ + Hf(MeCp)Me → HfMe + MeCp⁻ (X = Me)", "note": "In ωB97M-V, Hf(MeCp)Me is a mixture of spins (⟨S²⟩ is 0.40, against 0.00 for a pure singlet), and no energy is corrected for that.", "ωB97M-V": 2.7, "PBE0-D3(BJ)": 2.77, "r²SCAN-D4": 2.78, "B2GP-PLYP-D3(BJ)": 2.77, "CCSD(T)": 2.64}, {"member": "e⁻ + Hf(MeCp)(NMe2) → Hf(NMe2) + MeCp⁻ (X = NMe2, dimethylamido)", "note": "The methods disagree on the spin of Hf(MeCp)(NMe2): the triplet is lower in r²SCAN-D4, by up to 0.02 eV. The relaxed Hf(MeCp)(NMe2) is taken as the singlet in every method. In ωB97M-V, Hf(MeCp)(NMe2) is a mixture of spins (⟨S²⟩ is 0.32, against 0.00 for a pure singlet), and no energy is corrected for that.", "ωB97M-V": 2.53, "PBE0-D3(BJ)": 2.55, "r²SCAN-D4": 2.59, "B2GP-PLYP-D3(BJ)": 2.56}], "agreement": {"margin": 0.05, "all methods": {"on_each_member's_sign": {"agree": 3, "disagree": 0}, "on_each_pair's_order": {"agree": 3, "disagree": 0}}, "PBE0-D3(BJ) against ωB97M-V": {"on_each_member's_sign": {"agree": 3, "disagree": 0}, "on_each_pair's_order": {"agree": 3, "disagree": 0}, "mean_difference": 0.0833, "mean_absolute_difference_as_percent_of_the_mean_size": 3.1, "mean_absolute_difference_in_changes_between_members_as_percent_of_their_mean_size": 43.7}, "r²SCAN-D4 against ωB97M-V": {"on_each_member's_sign": {"agree": 3, "disagree": 0}, "on_each_pair's_order": {"agree": 3, "disagree": 0}, "mean_difference": 0.107, "mean_absolute_difference_as_percent_of_the_mean_size": 4.0, "mean_absolute_difference_in_changes_between_members_as_percent_of_their_mean_size": 37.5}, "B2GP-PLYP-D3(BJ) against ωB97M-V": {"on_each_member's_sign": {"agree": 3, "disagree": 0}, "on_each_pair's_order": {"agree": 3, "disagree": 0}, "mean_difference": 0.11, "mean_absolute_difference_as_percent_of_the_mean_size": 4.1, "mean_absolute_difference_in_changes_between_members_as_percent_of_their_mean_size": 62.5}}}, {"quantity": "the threshold at 0 K of dissociative ionisation, in eV", "methods_and_checks": ["A threshold is the least energy that an electron has to bring for the parts at rest, with no barrier or resonance calculated, and a negative one means that the step gives out energy. Single points in PySCF, in a triple-zeta basis with diffuse functions (quadruple zeta for CCSD(T)), on ωB97X-D3(BJ) structures, with a shared spin–orbit shift and, unless the value is vertical, zero-point energy. A member may never have been made. Each ion has the lowest form that any start reached. Other isomers weren't searched for, and may lie lower. The check that follows covers only the members that are marked as within it. On 16 measured thresholds of dissociative ionisation (of halomethanes, three hydrides and three carbonyls), ωB97M-V is off by a mean of 0.25 eV (2.1%), which passes the limit of 3% that was set beforehand, as do its trends."], "members": [{"member": "e⁻ + Hf(MeCp)2 → Hf(MeCp)⁺ + MeCp + 2 e⁻ (X = MeCp, methylcyclopentadienyl)", "note": "The methods disagree on the spin of Hf(MeCp)⁺: the triplet is lower in PBE0-D3(BJ) and r²SCAN-D4, by up to 0.07 eV. The relaxed Hf(MeCp)⁺ is taken as the singlet in every method. The singlet of Hf(MeCp)2 lies too close to its triplet to be sure of its spin. Its own record has more doubts.", "ωB97M-V": 10.32, "PBE0-D3(BJ)": 10.35, "r²SCAN-D4": 10.32, "B2GP-PLYP-D3(BJ)": 10.56}, {"member": "e⁻ + Hf(MeCp)Me → HfMe⁺ + MeCp + 2 e⁻ (X = Me)", "note": "In ωB97M-V, Hf(MeCp)Me is a mixture of spins (⟨S²⟩ is 0.40, against 0.00 for a pure singlet), and no energy is corrected for that. In ωB97M-V, HfMe⁺ is a mixture of spins (⟨S²⟩ is 0.33, against 0.00 for a pure singlet), and no energy is corrected for that.", "ωB97M-V": 10.68, "PBE0-D3(BJ)": 10.65, "r²SCAN-D4": 10.59, "B2GP-PLYP-D3(BJ)": 10.79, "CCSD(T)": 10.77}, {"member": "e⁻ + Hf(MeCp)(NMe2) → Hf(NMe2)⁺ + MeCp + 2 e⁻ (X = NMe2, dimethylamido)", "note": "The methods disagree on the spin of Hf(MeCp)(NMe2): the triplet is lower in r²SCAN-D4, by up to 0.02 eV. The relaxed Hf(MeCp)(NMe2) is taken as the singlet in every method. In ωB97M-V, Hf(MeCp)(NMe2) is a mixture of spins (⟨S²⟩ is 0.32, against 0.00 for a pure singlet), and no energy is corrected for that.", "ωB97M-V": 10.03, "PBE0-D3(BJ)": 10.0, "r²SCAN-D4": 9.97, "B2GP-PLYP-D3(BJ)": 10.02}], "agreement": {"margin": 0.05, "all methods": {"on_each_member's_sign": {"agree": 3, "disagree": 0}, "on_each_pair's_order": {"agree": 3, "disagree": 0}}, "PBE0-D3(BJ) against ωB97M-V": {"on_each_member's_sign": {"agree": 3, "disagree": 0}, "on_each_pair's_order": {"agree": 3, "disagree": 0}, "mean_difference": -0.01, "mean_absolute_difference_as_percent_of_the_mean_size": 0.3, "mean_absolute_difference_in_changes_between_members_as_percent_of_their_mean_size": 9.2}, "r²SCAN-D4 against ωB97M-V": {"on_each_member's_sign": {"agree": 3, "disagree": 0}, "on_each_pair's_order": {"agree": 3, "disagree": 0}, "mean_difference": -0.05, "mean_absolute_difference_as_percent_of_the_mean_size": 0.5, "mean_absolute_difference_in_changes_between_members_as_percent_of_their_mean_size": 13.8}, "B2GP-PLYP-D3(BJ) against ωB97M-V": {"on_each_member's_sign": {"agree": 3, "disagree": 0}, "on_each_pair's_order": {"agree": 3, "disagree": 0}, "mean_difference": 0.113, "mean_absolute_difference_as_percent_of_the_mean_size": 1.2, "mean_absolute_difference_in_changes_between_members_as_percent_of_their_mean_size": 38.5}}}, {"quantity": "the threshold at 0 K of dissociative attachment, with the electron on what remains, in eV", "methods_and_checks": ["A threshold is the least energy that an electron has to bring for the parts at rest, with no barrier or resonance calculated, and a negative one means that the step gives out energy. Single points in PySCF, in a triple-zeta basis with diffuse functions (quadruple zeta for CCSD(T)), on ωB97X-D3(BJ) structures, with a shared spin–orbit shift and, unless the value is vertical, zero-point energy. A member may never have been made. Each ion has the lowest form that any start reached. Other isomers weren't searched for, and may lie lower. Thresholds of attachment aren't checked against measurements."], "members": [{"member": "e⁻ + Hf(MeCp)2 → Hf(MeCp)⁻ + MeCp (X = MeCp, methylcyclopentadienyl)", "note": "The singlet of Hf(MeCp)2 lies too close to its triplet to be sure of its spin. The singlet of Hf(MeCp)⁻ lies too close to its triplet to be sure of its spin. Its own record has more doubts.", "ωB97M-V": 4.24, "PBE0-D3(BJ)": 4.1, "r²SCAN-D4": 4.02, "B2GP-PLYP-D3(BJ)": 4.45}, {"member": "e⁻ + Hf(MeCp)Me → HfMe⁻ + MeCp (X = Me)", "note": "In ωB97M-V, Hf(MeCp)Me is a mixture of spins (⟨S²⟩ is 0.40, against 0.00 for a pure singlet), and no energy is corrected for that.", "ωB97M-V": 4.33, "PBE0-D3(BJ)": 4.1, "r²SCAN-D4": 3.99, "B2GP-PLYP-D3(BJ)": 4.39, "CCSD(T)": 4.18}], "agreement": {"margin": 0.05, "all methods": {"on_each_member's_sign": {"agree": 2, "disagree": 0}, "on_each_pair's_order": {"agree": 0, "disagree": 1}}, "PBE0-D3(BJ) against ωB97M-V": {"on_each_member's_sign": {"agree": 2, "disagree": 0}, "on_each_pair's_order": {"agree": 0, "disagree": 0, "too_close_to_tell": 1}, "mean_difference": -0.185, "mean_absolute_difference_as_percent_of_the_mean_size": 4.3, "mean_absolute_difference_in_changes_between_members_as_percent_of_their_mean_size": 100.0}, "r²SCAN-D4 against ωB97M-V": {"on_each_member's_sign": {"agree": 2, "disagree": 0}, "on_each_pair's_order": {"agree": 0, "disagree": 0, "too_close_to_tell": 1}, "mean_difference": -0.28, "mean_absolute_difference_as_percent_of_the_mean_size": 6.5, "mean_absolute_difference_in_changes_between_members_as_percent_of_their_mean_size": 133.3}, "B2GP-PLYP-D3(BJ) against ωB97M-V": {"on_each_member's_sign": {"agree": 2, "disagree": 0}, "on_each_pair's_order": {"agree": 0, "disagree": 1}, "mean_difference": 0.135, "mean_absolute_difference_as_percent_of_the_mean_size": 3.2, "mean_absolute_difference_in_changes_between_members_as_percent_of_their_mean_size": 166.7}}}]}